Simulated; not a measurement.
{"material": "amorphous Ge₄₂Te₃₀S₂₈", "family": "selector and phase-change alloys", "design": {"base": "Ge", "second": "Te", "second_percent": 30, "third": "S", "third_percent": 28, "fourth": null, "fourth_percent": 0}, "nominal_atomic_percent": {"Ge": 42.0, "S": 28.0, "Te": 30.0}, "method": "One cell of this glass, which learned potentials quenched from the melt and DFT then relaxed. One cell's values scatter about the glass's. The melts were cooled under a load, which was chosen to bring six trial glasses near their measured densities. So fast a quench leaves more disorder than a real glass has, and the composition may really crystallise or unmix. VASP then calculated the cells in r²SCAN+rVV10 at one k-point, without spin. A cell counts as relaxed if no force is over 0.15 eV/Å. A learned potential proposes how the ions follow a strain or a field, and directions in which it slides are pinned. That can leave one cell's modulus a fifth too high. The moduli are Voigt's averages, an upper bound. Neighbours are counted within 0.4 Å of the sum of their covalent radii but not across four-membered rings, and their means are over the atoms. The mean bond length averages each kind of bond's median. The formation energy is from the elements' crystals and molecules, whose runs had their own cutoff and k-meshes, with no correction. The electrons' responses are plain r²SCAN's. The spectrum is of independent electrons on a finer mesh, with the empty bands raised by HSE06's shift. Tauc's line is fitted where α is 100,000 to 400,000 per cm. The index is at 1550 nm, from that spectrum alone. The index leaves out the defects' absorption, below the Tauc gap or under 0.25 eV in r²SCAN. A nearly gapless cell's index can be a fifth from the others'.", "check_against_measurements": {"summary": "Against measurements on chalcogenide films and glasses, this method's mean error, and its root-mean-square error in a change, were: density 3% low and 4% (32 cases, and 1 with no value); Young's modulus 14% low and 20% (32 cases); index 7% high and 11% (18 cases); dielectric constant κ 4% high and 24% (8 cases, and 2 with no value); Tauc gap 22% low and 29% (27 cases). Over amorphous materials of all sorts, they were 1% high and 2% for 50 bond lengths, and 1% high and 13% for 53 coordination numbers. Between like materials the Tauc gap did no better than predicting no change. There were too few cases to judge dielectric constant κ. No formation energy or thermal conductivity was compared.", "properties": {"density": {"bar": "met", "least_change_taken_as_resolved": "10%"}, "Young's modulus": {"bar": "missed, with an error in a change of 20%, against a bar of 13% and 44% for predicting no change", "least_change_taken_as_resolved": "22%"}, "refractive index": {"bar": "missed, with an error in a change of 11%, against a bar of 3.5% and 22% for predicting no change", "least_change_taken_as_resolved": "13%"}, "mean bond length": {"bar": "missed, with an error in a change of 2.7% among films, against a bar of 2% and 22% for predicting no change", "least_change_taken_as_resolved": "4%"}, "mean coordination number": {"bar": "missed, with an error in a change of 13% (15% among films), against a bar of 10% and 69% for predicting no change", "least_change_taken_as_resolved": "17%"}}, "failed": {"Tauc gap, between like materials": "an error in a change of 29%, against a bar of 9% and 24% for predicting no change"}}, "atoms_in_the_cell": {"Ge": 42, "S": 28, "Te": 30}, "density_g_per_cm3": 4.501, "youngs_modulus_gpa": 24.966, "mean_coordination": 2.78, "mean_bond_length_angstrom": 2.486, "formation_energy_ev_per_atom": -0.069, "bulk_modulus_gpa": 20.512, "shear_modulus_gpa": 9.624, "failures": [], "structure_from_the_learned_potential": {"cubic_cell_side_angstrom": 14.209, "positions_angstrom": {"Ge": [[3.328, 5.261, 4.097], [5.744, 10.981, 1.879], [3.302, 2.388, 4.129], [1.11, 13.325, 6.445], [10.957, 2.919, 3.243], [6.309, 2.841, 10.422], [0.03, 0.275, 0.931], [7.388, 6.241, 6.184], [2.23, 2.91, 13.649], [10.835, 13.351, 11.122], [9.414, 2.669, 11.653], [1.024, 3.852, 6.388], [9.175, 12.091, 2.815], [13.46, 10.345, 0.756], [2.745, 11.43, 0.011], [10.938, 11.974, 7.835], [4.015, 14.022, 11.211], [7.273, 4.009, 4.904], [1.652, 6.787, 0.343], [8.67, 0.098, 0.52], [12.919, 1.241, 2.898], [13.958, 10.05, 7.741], [9.418, 10.411, 0.927], [3.116, 8.537, 11.917], [0.019, 11.918, 3.534], [13.881, 12.133, 10.219], [0.615, 4.399, 2.346], [9.871, 3.588, 1.1], [13.87, 1.315, 8.19], [1.137, 5.808, 12.246], [9.786, 1.908, 9.35], [12.241, 6.382, 2.722], [10.205, 8.641, 7.41], [13.314, 4.572, 9.16], [7.782, 5.797, 12.716], [2.416, 13.781, 1.109], [6.497, 9.197, 4.336], [4.707, 12.017, 8.501], [4.282, 3.414, 7.301], [5.263, 6.093, 9.162], [10.438, 8.427, 13.821], [7.483, 11.024, 5.889]], "S": [[4.365, 1.855, 10.115], [7.415, 1.723, 12.019], [0.607, 2.473, 3.446], [11.875, 9.899, 6.531], [11.479, 11.32, 10.149], [1.682, 7.355, 10.67], [5.918, 4.986, 11.18], [2.581, 1.978, 6.335], [7.432, 6.536, 8.373], [0.169, 2.089, 13.777], [4.52, 10.095, 3.52], [13.111, 4.879, 1.088], [4.96, 11.243, 14.039], [9.488, 4.851, 11.49], [13.477, 12.453, 7.846], [0.974, 3.354, 8.805], [2.462, 3.996, 11.762], [11.691, 4.714, 4.284], [5.62, 7.302, 5.188], [2.524, 4.533, 1.07], [9.592, 13.928, 9.204], [9.463, 11.7, 5.009], [2.182, 10.621, 12.167], [1.078, 5.965, 3.821], [3.763, 7.464, 13.722], [5.524, 2.605, 5.383], [10.348, 13.826, 2.101], [2.971, 5.284, 6.431]], "Te": [[1.325, 10.625, 5.57], [11.603, 3.011, 7.801], [7.34, 8.893, 1.657], [7.635, 2.711, 8.203], [7.316, 2.995, 1.049], [6.136, 12.437, 10.574], [8.357, 10.314, 8.261], [11.176, 7.344, 9.423], [2.47, 13.23, 8.987], [12.202, 10.183, 2.992], [8.637, 12.004, 13.242], [8.814, 8.272, 11.761], [3.229, 13.861, 3.588], [6.652, 5.131, 2.647], [5.331, 8.655, 10.404], [4.065, 9.471, 8.11], [13.334, 0.616, 10.691], [9.019, 2.028, 4.796], [9.898, 6.323, 1.166], [12.896, 5.032, 11.641], [13.235, 12.599, 13.639], [10.925, 1.869, 13.602], [4.117, 1.217, 14.148], [12.889, 8.719, 13.022], [12.713, 13.882, 4.93], [9.444, 7.492, 5.207], [13.324, 6.664, 7.663], [5.778, 12.949, 6.29], [1.633, 9.857, 1.724], [6.79, 13.212, 2.683]]}}, "structure_relaxed_by_dft": {"cubic_cell_side_angstrom": 14.209, "positions_angstrom": {"Ge": [[3.282, 5.268, 4.109], [5.869, 11.077, 1.962], [3.336, 2.346, 4.086], [0.774, 13.638, 6.474], [10.894, 3.021, 3.076], [6.223, 2.754, 10.353], [0.008, 0.179, 1.026], [7.448, 6.216, 6.165], [2.192, 2.838, 13.701], [10.841, 13.196, 11.565], [9.33, 2.62, 11.569], [1.017, 3.959, 6.34], [9.144, 12.272, 2.882], [13.567, 10.229, 0.767], [2.832, 11.35, 0.061], [10.692, 12.13, 8.249], [3.801, 14.003, 11.201], [7.299, 4.057, 4.82], [1.511, 6.734, 0.31], [8.703, 0.229, 0.493], [12.791, 1.256, 2.87], [13.834, 10.171, 7.692], [9.932, 10.644, 1.094], [3.099, 8.48, 11.938], [14.078, 12.042, 3.552], [13.994, 12.141, 10.202], [0.575, 4.313, 2.369], [9.775, 3.626, 0.934], [14.017, 1.315, 8.316], [1.138, 5.712, 12.22], [9.761, 1.78, 9.324], [12.178, 6.385, 2.606], [10.321, 8.681, 7.418], [13.331, 4.562, 9.087], [7.843, 5.873, 12.476], [2.408, 13.691, 1.121], [6.622, 9.252, 4.43], [4.709, 11.956, 8.507], [4.265, 3.48, 7.277], [5.227, 6.011, 9.073], [10.511, 8.527, 13.594], [7.58, 11.074, 5.964]], "S": [[4.291, 1.773, 9.958], [7.325, 1.711, 12.007], [0.559, 2.398, 3.49], [11.924, 9.834, 6.362], [11.487, 11.272, 10.353], [1.692, 7.281, 10.658], [5.866, 4.908, 11.099], [2.651, 1.993, 6.303], [7.457, 6.38, 8.358], [0.12, 2.066, 13.947], [4.647, 10.136, 3.592], [13.072, 4.793, 1.086], [5.058, 11.156, 14.097], [9.45, 4.781, 11.247], [13.33, 12.569, 7.916], [1.035, 3.391, 8.772], [2.42, 3.863, 11.779], [11.535, 4.784, 4.231], [5.698, 7.323, 5.155], [2.464, 4.521, 1.069], [9.444, 13.796, 9.615], [9.483, 11.864, 5.108], [2.217, 10.589, 12.204], [1.014, 5.896, 3.851], [3.673, 7.434, 13.778], [5.521, 2.716, 5.374], [10.379, 14.005, 2.122], [2.972, 5.382, 6.441]], "Te": [[1.228, 10.831, 5.579], [11.629, 2.803, 7.789], [7.631, 9.115, 1.887], [7.569, 2.452, 8.134], [7.171, 3.192, 0.95], [5.989, 12.369, 10.678], [8.344, 10.216, 8.335], [11.255, 7.331, 9.423], [2.474, 13.187, 8.899], [12.277, 10.017, 3.011], [8.725, 12.12, 13.223], [9.061, 8.238, 11.335], [3.134, 13.785, 3.628], [6.634, 5.29, 2.618], [5.291, 8.567, 10.415], [4.081, 9.42, 8.109], [13.711, 0.605, 10.814], [8.964, 2.037, 4.609], [9.99, 6.282, 0.836], [12.886, 4.99, 11.592], [13.192, 12.503, 13.697], [10.892, 1.869, 13.479], [4.092, 1.183, 0.041], [13.083, 8.666, 12.956], [12.499, 13.902, 4.944], [9.482, 7.542, 5.235], [13.394, 6.523, 7.473], [5.812, 12.933, 6.325], [1.704, 9.847, 1.867], [6.755, 13.42, 2.707]]}}, "run_times": ["melt and quench on a learned NEP in LAMMPS, and an anneal on PET-MAD-S 1.6, 6 runs (100 atoms): 1,074 to 1,217 s each on 4 vCPUs (AMD EPYC).", "r²SCAN+rVV10 relaxation in VASP, 6 runs (100 atoms): 361 to 3,372 s each on 16 vCPUs (AMD EPYC, Intel Xeon).", "r²SCAN response to a field in VASP, 3 runs (100 atoms): 2,629 to 3,681 s each on 16 vCPUs (AMD EPYC).", "r²SCAN+rVV10 force constants in VASP, 3 runs (100 atoms): 558 to 911 s each on 16 vCPUs (AMD EPYC, Intel Xeon).", "r²SCAN+rVV10 elastic constants in VASP, 6 runs (100 atoms): 747 to 1,100 s each on 16 vCPUs (AMD EPYC, Intel Xeon).", "HSE06 levels in VASP, 4 runs (100 atoms): 174 to 421 s each on 16 vCPUs (AMD EPYC).", "r²SCAN optical spectrum in VASP, 4 runs (100 atoms): 518 to 599 s each on 16 vCPUs (AMD EPYC).", "r²SCAN response to a field in VASP, with no result: 142 s on 16 vCPUs (AMD EPYC)."]}